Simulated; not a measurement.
{"reaction": "Zr(vinyl)4 → Zr(vinyl)3 + vinyl", "what": "Loss of vinyl from tetravinylzirconium as a radical, in the gas", "ligands": {"vinyl": "vinyl"}, "about": "Each species is calculated as one uncharged molecule in vacuum, in its lowest form found, whatever its form in a real solid, liquid or vapour. Molecules are chosen to fill series, and some have never been made.", "series": ["Loss of vinyl from M(vinyl)4 as a radical, in the gas", "Loss of X from ZrX4 as a radical, in the gas", "Loss of vinyl from Zr(vinyl)Z3 as a radical, in the gas"], "method": {"program": "Our DFT code, in Gaussian basis sets, with all electrons and scalar relativity (X2C).", "structures": "Shapes, conformers and spins were searched with the learned potential OrbMol-v2. The lowest few of each spin were then relaxed in PBE0-D3(BJ), which also gave the harmonic vibrations. That used x2c-TZVPPall on C and H, and the energies' basis on other atoms.", "energies": "Single points on those structures, each with a search for lower electronic states, in x2c-TZVPPall (quadruple zeta from K on) with added diffuse functions, and with no counterpoise correction. Open shells are unrestricted, and so is a singlet where that lowers it. Each species has the spin that is lowest in ωB97M-V, which is the main method. ωB97M(2) is a double hybrid. Its second-order term can fail badly for a partly filled d shell, above all in the first row.", "CCSD(T)": "On restricted Hartree–Fock orbitals, in x2c-TZVPPall, plus MP2's change on going to x2c-QZVPPall with added diffuse functions. Hf to Hg instead have cc-pwCVTZ-PP and cc-pwCVQZ-PP, with core potentials. The valence is correlated, with any shells just under it, and the rest is frozen. It isn't extrapolated to a complete basis.", "ωB97M-V in PySCF": "A repeat in a second code, PySCF, on the same structures, in def2-TZVPPD, which has core potentials beyond Kr and otherwise no relativity.", "thermal_terms": "An ideal gas at 1 bar, of rigid rotors with PBE0-D3(BJ)'s unscaled harmonic vibrations. The entropy of modes under about 100 cm⁻¹ is damped by Grimme's formula. Only one conformer counts, so entropies and free energies of floppy molecules are rough. All the methods share these terms, and the spin–orbit shift.", "charges_and_bond_orders": "Intrinsic charges and spin populations come from our DFT code's own form of intrinsic atomic orbitals, and bond orders are Wiberg–Mayer indices in similar orbitals.", "spin_orbit_coupling": "Its shift is that of self-consistent two-component PBE0, in a triple-zeta basis with spin–orbit core potentials on heavy atoms. A light degenerate radical has its first-order lowering instead, and a free F, Cl or Br atom has its hydride's shift plus that lowering (an atom's from our DFT code's built-in PBE atom)."}, "check_against_measurements": "This reaction counts as unchecked, as the check had too few cases like it. On 30 measured transition metals' bond enthalpies (nearly all to F, Cl or methyl, and none of them to Zr or Hf), ωB97M-V is off by a mean of 18 kJ/mol (4.8%), and passes the marks that were set beforehand.", "check_of_the_search": "Of 139 random reactions that were searched again, with 2.5 times the effort and other random starts, 0 of 263 species and 2 of 32 saddles came out over 4 kJ/mol lower. The largest fall in a barrier was 41 kJ/mol (13%). The reaction enthalpies moved by a mean of 0.1 kJ/mol (0.04%). That leaves out 1 whose repeat hadn't ended.", "products_less_reactants": {"enthalpy_at_298_K_kJ_per_mol": {"ωB97M-V": 312.2, "PBE0-D3(BJ)": 297.3, "r²SCAN-D4": 288.7, "ωB97M(2)": 312.1, "CCSD(T)": 311.5, "ωB97M-V in PySCF": 314.4}, "agreement": "The 6 values agree on its sign. They span 26 kJ/mol, or 8% of ωB97M-V's.", "its_parts_kJ_per_mol": {"ωB97M-V electronic energy": 323.4, "spin–orbit shift": 0.0, "PBE0-D3(BJ) zero-point energy": -9.3, "heating to 298 K": -1.8}, "PBE0-D3(BJ)_entropy_at_298_K_J_per_mol_K": 159, "ωB97M-V_Gibbs_energy_at_1_bar_kJ_per_mol": {"298 K": 265, "500 K": 229, "700 K": 194}, "D3(BJ)_dispersion's_part_of_PBE0's_value_kJ_per_mol": 13.3}, "the_broken_bond_in_PBE0-D3(BJ)": {"ligand": "vinyl", "distances_Å": {"Zr–C": 2.192}, "bond_order": 0.84, "relaxed_force_constant_N_per_m": 171, "ligand's_intrinsic_charge_e": -0.32, "ligand's_Bader_charge_e": -0.56, "electronic_energy_to_part_the_unrelaxed_fragments_kJ_per_mol": 376, "their_relaxation_afterwards_kJ_per_mol": {"the rest": -47, "the ligand": -21}}, "ceilings_on_the_rate": {"method": "A rough ceiling, as no path was searched: the equilibrium constant, times the rate at which the two products would rejoin if every collision of hard spheres 5 Å across did so, and at most kT/h. A barrier to rejoining, a change of spin or the need to line up makes the real rate lower, perhaps by powers of ten. It's the forward rate alone, in the high-pressure limit, so a small molecule at a reactor's pressure can be far slower, and a surface far faster. The rates aren't checked against measurements, and an error of 10 kJ/mol changes one 8-fold at 300 °C. The methods share their entropies, whose error can be tenfold too, and isn't in the spread.", "200 °C": {"log10_of_the_rate_per_s": {"ωB97M-V": -15.9, "PBE0-D3(BJ)": -14.3, "r²SCAN-D4": -13.3, "ωB97M(2)": -15.9, "CCSD(T)": -15.9}, "spread_across_methods_in_powers_of_ten": 2.6, "in_ωB97M-V": {"set_by": "the products' parting", "ΔH_kJ_per_mol": 310, "log10_of_the_prefactor_of_exp(−ΔH/RT)_per_s": 18.3}}, "300 °C": {"log10_of_the_rate_per_s": {"ωB97M-V": -9.9, "PBE0-D3(BJ)": -8.5, "r²SCAN-D4": -7.7, "ωB97M(2)": -9.8, "CCSD(T)": -9.8}, "spread_across_methods_in_powers_of_ten": 2.1, "in_ωB97M-V": {"set_by": "the products' parting", "ΔH_kJ_per_mol": 309, "log10_of_the_prefactor_of_exp(−ΔH/RT)_per_s": 18.3}}, "400 °C": {"log10_of_the_rate_per_s": {"ωB97M-V": -5.6, "PBE0-D3(BJ)": -4.4, "r²SCAN-D4": -3.7, "ωB97M(2)": -5.6, "CCSD(T)": -5.5}, "spread_across_methods_in_powers_of_ten": 1.8, "in_ωB97M-V": {"set_by": "the products' parting", "ΔH_kJ_per_mol": 308, "log10_of_the_prefactor_of_exp(−ΔH/RT)_per_s": 18.3}}}, "species": [{"species": "Zr(vinyl)4", "name": "tetravinylzirconium", "formula": "C8H12Zr", "spin": "singlet", "starts_relaxed": {"by the learned potential": 52, "by DFT, until clearly higher": 3}, "in_PBE0-D3(BJ)": {"bonds_to_the_centre": [{"ligand": "vinyl", "count": 4, "distances_Å": {"Zr–C": 2.191}, "bond_order": 0.84, "relaxed_force_constant_N_per_m": 173, "ligand's_intrinsic_charge_e": -0.32}], "angles_degrees": {"C–Zr–C": [107, 110, 111]}, "centre's_charge_e": {"intrinsic": 1.28, "Bader": 2.23}, "dipole_moment_D": 0.01, "highest_filled_level_eV": -7.09, "orbital_gap_eV": 5.92, "zero_point_energy_kJ_per_mol": 425.7, "entropy_at_298_K_J_per_mol_K": 493, "strongest_harmonic_infrared_bands_[cm⁻¹,km/mol]": [[546, 288], [970, 130], [1042, 70], [1436, 60], [3119, 124]], "atoms_Å": "Zr 0.000 0.000 0.000; C -0.226 2.507 1.093; C 0.504 1.480 1.535; H -0.915 2.402 0.243; H -0.221 3.513 1.511; H 1.167 1.634 2.383; C -0.164 -0.172 -2.738; C 0.368 0.808 -2.004; H -0.527 -1.103 -2.281; H -0.285 -0.158 -3.821; H 0.720 1.706 -2.506; C 2.457 -1.217 0.199; C 1.250 -1.787 0.219; H 2.586 -0.143 0.002; H 3.404 -1.732 0.363; H 1.178 -2.854 0.412; C -2.055 -1.125 1.432; C -2.118 -0.502 0.253; H -1.123 -1.168 2.013; H -2.883 -1.633 1.926; H -3.066 -0.485 -0.280"}}, {"species": "Zr(vinyl)3", "name": "trivinylzirconium", "formula": "C6H9Zr", "spin": "doublet", "⟨S²⟩_in_ωB97M-V": 0.752, "starts_relaxed": {"by the learned potential": 48, "by DFT, until clearly higher": 1}, "in_PBE0-D3(BJ)": {"bonds_to_the_centre": [{"ligand": "vinyl", "count": 3, "distances_Å": {"Zr–C": 2.174}, "bond_order": 0.84, "relaxed_force_constant_N_per_m": 210, "ligand's_intrinsic_charge_e": -0.31}], "angles_degrees": {"C–Zr–C": [118, 119, 122]}, "centre's_charge_e": {"intrinsic": 0.94, "Bader": 1.82}, "centre's_intrinsic_spin_population": 0.93, "dipole_moment_D": 0.63, "highest_filled_level_eV": -4.39, "orbital_gap_eV": 2.85, "zero_point_energy_kJ_per_mol": 320.1, "entropy_at_298_K_J_per_mol_K": 418, "strongest_harmonic_infrared_bands_[cm⁻¹,km/mol]": [[408, 46], [559, 53], [567, 40], [922, 44], [937, 43]], "atoms_Å": "Zr 0.000 0.000 0.000; C 2.028 -0.794 1.166; C 0.883 -1.456 1.351; H 2.136 -0.009 0.375; H 2.971 -0.911 1.693; H 0.812 -2.215 2.123; C -2.251 0.059 1.168; C -1.678 1.180 0.713; H -1.693 -0.901 1.219; H -3.267 -0.060 1.539; H -2.245 2.105 0.690; C -0.209 0.395 -2.460; C 0.974 0.567 -1.862; H -0.424 0.380 -3.526; H -1.153 0.265 -1.884; H 1.861 0.699 -2.472"}}, {"species": "vinyl", "name": "vinyl radical", "formula": "C2H3", "smiles": "[CH]=C", "spin": "doublet", "⟨S²⟩_in_ωB97M-V": 0.762}], "run_times": ["search over shapes, conformers and spins, with the learned potential OrbMol-v2, 3 runs (5 to 21 atoms): 14 to 543 s each on 4 vCPUs (AMD EPYC).", "PBE0-D3(BJ) relaxations and vibrations, in our DFT code, 2 runs (16 to 21 atoms): 261 to 313 s each on 8 vCPUs (AMD EPYC).", "single points in four functionals, with PBE0's charges and bond orders, in our DFT code, 2 runs (16 to 21 atoms): 163 to 265 s each on 8 vCPUs (AMD EPYC).", "PBE0-D3(BJ) relaxations and vibrations, in our DFT code (5 atoms): 19 s on 4 vCPUs (AMD EPYC).", "single points in four functionals, with PBE0's charges and bond orders, in our DFT code (5 atoms): 16 s on 4 vCPUs (AMD EPYC).", "PBE0 single points without and with spin–orbit coupling, in our DFT code (21 atoms): 17 s on 8 vCPUs (AMD EPYC).", "CCSD(T) in a triple-zeta basis, and MP2 in a quadruple-zeta one, in our DFT code, 2 runs (16 to 21 atoms): 523 to 631 s each on 32 vCPUs (AMD EPYC).", "PBE0 single points without and with spin–orbit coupling, in our DFT code, 2 runs (5 to 16 atoms): 5 to 131 s each on 4 vCPUs (AMD EPYC).", "CCSD(T) in a triple-zeta basis, and MP2 in a quadruple-zeta one, in our DFT code, in which at least one calculation stopped for want of memory (16 atoms): 115 s on 16 vCPUs (AMD EPYC).", "CCSD(T) in a triple-zeta basis, and MP2 in a quadruple-zeta one, in our DFT code (5 atoms): 8 s on 4 vCPUs (AMD EPYC).", "PBE0-D3(BJ) single points of the two unrelaxed fragments, in our DFT code (16 atoms): 17 s on 8 vCPUs (AMD EPYC)."]}